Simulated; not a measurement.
{"formula": "MgGeN2", "space_group": "Cm", "property": "point defect", "of": {"defect": "Mg vacancy", "site": ["Mg", "2a", 0.2491, 0, 0.7536]}, "method": {"name": "HSE06 supercell at one k-point, with the atoms held where r²SCAN left them after a search in PBEsol, and corrected for its size", "program": "VASP 6.6.1, with our DFT code for the band gap and the permittivities, and pydefect 0.10.1 for the correction", "known_error": "This sort of defect wasn't checked systematically, but donors' levels deeper than 0.1 eV were 0.3 eV from measured ones on average, and anion vacancies' 0.5 eV; it binds localised holes less deeply than our study in r²SCAN, by up to 2 eV in the widest gaps."}, "notes": ["VASP then ran HSE06 on six of the defect's structures and on the perfect cell, with the atoms held. Those are the states that were stable in r²SCAN or might become so, and the hybrid hasn't tested any other charge. The valence-band top is the perfect cell's highest level, moved by r²SCAN's step from its k-point to the true top, and the gap of 2.8 eV is HSE06's by our DFT code.", "At a charge of 0 or above, the vacancy's holes can bond the anions around it in many ways. So further starting structures brought those anions together, or moved one towards the empty site. The most promising new structures, if any, were also relaxed in r²SCAN, and count where it finds them clearly lower. A still lower one isn't ruled out.", "Each charge's spin was chosen at a k-point that splits degenerate levels, and in PBEsol unless another came close there, so a higher one may be the true one. Only the nearest neighbours are listed, so longer bonds may be left out.", "The remaining notes are on the crystal's structure and ground state.", "The gap in r²SCAN is typically 20 to 30% too narrow, by our tests."], "caution": "Some of these results are doubtful; see the notes after them.", "structure": {"cell": {"a": 10.547, "b": 3.149, "c": 5.738, "beta": 98.56}, "sites": [["Mg", "2a", 0, 0, 0], ["Mg", "2a", 0.2491, 0, 0.7536], ["Ge", "2a", 0.4955, 0, 0.5144], ["Ge", "2a", 0.7463, 0, 0.2661], ["N", "2a", 0.2004, 0, 0.0944], ["N", "2a", 0.4428, 0, 0.7956], ["N", "2a", 0.6728, 0, 0.5405], ["N", "2a", 0.9296, 0, 0.3325]], "relaxed_in": "r²SCAN", "starting_structure": "a calculated one from the Alexandria database"}, "values": {"host_band_gap_eV": 2.76, "stable_charges": [2, 0, -1, -2], "further_charges_may_be_stable": true, "transition_levels": [{"charges": "+2/0", "above_valence_band_eV": 0.36, "below_conduction_band_eV": 2.4}, {"charges": "0/-1", "above_valence_band_eV": 0.68, "below_conduction_band_eV": 2.08}, {"charges": "-1/-2", "above_valence_band_eV": 1.77, "below_conduction_band_eV": 0.99}]}, "ground_state": {"method": "r²SCAN", "program": "our DFT code", "energy_above_hull_meV_per_atom": 99, "magnetic_order": "none"}, "notes_on_the_results": {"notes": ["Charges from +2 to −2 were calculated, in a supercell of 80 atoms whose images lie 10.5 Å apart. There, at one mean-value k-point, away from Γ, VASP relaxed 28 defect structures with PBEsol, and then, with r²SCAN, the best at each charge that the defect held. A relaxation stops, often at its first step in the second functional, once it is predicted to gain under 4 meV more in the first or 8 meV in the second, and that gain is counted. One that runs out of steps may have up to 50 meV left. The size correction (after Kumagai and Oba) uses a static permittivity of 7.8 to 10.1 by axis. Of two sites it is on the one that is lowest at a charge of −2, by 0.24 eV in PBEsol. Its other charges were started only there, and on another site its levels may differ.", "As the Fermi level rises through the gap, the defect's charge goes from +2 to 0, then −1, then −2. (+2/0) lies 0.36 eV above the valence-band top and 2.40 eV below the conduction-band bottom. It takes more than one electron at once (negative U), and there the charge +1 lies 0.25 eV higher. (0/−1) lies 0.68 eV above the valence-band top and 2.08 eV below the conduction-band bottom. (−1/−2) lies 1.77 eV above the valence-band top and 0.99 eV below the conduction-band bottom.", "Counting from the valence-band top, the study from r²SCAN's energies, in the same gap, has (+2/0) at 0.21 eV; (0/−1) unsettled at 0.84 eV; (−1/−2) at 1.82 eV. That study's energy at a charge of −1 isn't plain r²SCAN's, whose self-interaction tends to spread a carrier. The trapped hole's energy is taken from its orbital, as calculated in the same structure without that carrier.", "At a charge of −2, its 4 nearest N (at first 2.02 to 2.09 Å away) move about 0.1 Å outwards. At a charge of −1, with one unpaired electron and 82% of the atoms' spin on one N, its 4 nearest N (at first 2.02 to 2.09 Å away) move by up to 0.3 Å outwards. At a charge of 0, with two unpaired electrons and 82% of the atoms' spin on three N, its 4 nearest N (at first 2.02 to 2.09 Å away) move by up to 0.3 Å outwards. At a charge of +2, one N atom nearby moves 2.4 Å, into the empty site, and then has 2 N at 1.28 to 1.41 Å.", "At a charge of +1, HSE06 leaves a force of 1.2 eV/Å, net of any in the perfect cell, on an atom of a localised state that misses being stable by 0.25 eV, so that state might gain up to some tenths of an eV by relaxing. With self-interaction taken out, the study in r²SCAN traps a hole 1.82 eV from the valence-band top, at a charge of −1. Methods can differ by half an eV or more on such a carrier, even on one structure.", "The study in r²SCAN has these doubts, which the hybrid hasn't tested. With the Fermi level at the valence-band top, Ge on Mg's site and a distant vacancy of Ge together cost 0.9 eV less, so there this vacancy may turn into such a pair.", "In the study in r²SCAN, the last hole at a charge of +2 is bound hardly more deeply, if at all, than one that traps itself in the perfect crystal, which gains 0.17 eV with its self-interaction avoided. So it may belong or pass to the host, and that charge may not be stable. HSE06 often makes so wide a gap too narrow, by a few tenths of an eV or, in the widest, by over 2 eV, so levels may lie further from one edge or both than is given, and one just inside the true gap may be missed.", "The remaining notes are on the crystal's structure and ground state.", "The crystal lies 99 meV per atom above another structure of this formula, one from the Materials Project in space group Pna2_1."]}, "run_times": {"this_property": ["Our DFT code, r²SCAN single point (8 atoms, 96 k-points): 9 s on 4 vCPUs (Intel Xeon).", "Our DFT code, HSE06 single point with band energies (8 atoms, 96 k-points, bands at 2 k-points): 14 min on 16 vCPUs (Intel Xeon).", "Our DFT code, r²SCAN single point with band energies (8 atoms, 225 k-points, bands at 4 k-points): 12 s on 4 vCPUs (Intel Xeon).", "Our DFT code, r²SCAN DFPT Γ-point phonons, permittivity and Born charges with their ground state (8 atoms, 160 k-points, further k-points of its own for the field's response): 42 s on 16 vCPUs (Intel Xeon).", "pydefect, finite-size charge corrections, 33 runs: 1 to 3 s each on 4 vCPUs, summing to 71 s.", "Its runs, timed or not, include those on the perfect crystal, and the semilocal search for the defect's structures."]}}